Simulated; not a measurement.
{"formula": "Eu3Gd(PO4)4", "space_group": "Cm", "property": "refractive index and optical absorption", "method": {"name": "r²SCAN by independent particles, moved to HSE06's gap, without excitons, local fields, phonons or spin–orbit coupling", "program": "dft", "known_error": "We have no test on magnets, and in our tests on 54 other crystals with direct gaps over 1.2 eV, it missed the refractive index measured below the gap by 3% on average."}, "notes": ["Spin–orbit coupling, which is left out, splits a partly filled f shell, and may change the gap and this spectrum markedly.", "The onsets share the error of HSE06's gap. We have no test on trivalent europium, whose empty 4f level may set the gap, and in our tests on three chalcogenides of divalent europium, whose gaps start from 4f levels, HSE06 was 1 to 1.5 eV narrower than the measured gap.", "Coordinates of k are in the reciprocal axes of the conventional cell.", "The remaining notes are on the crystal's structure and ground state.", "r²SCAN puts Eu's filled 4f levels too high, which narrows the gap of a compound of divalent Eu or closes it, and its volume can be 5% too small. It also binds trivalent Eu too weakly, by about 0.6 eV for each Eu atom beyond its usual error, in our test against measurement.", "Beside the open 4f shell of trivalent Ce, Eu or Yb, the gap in r²SCAN usually opens at the 4f levels, and was 4 to 8 times too narrow in our tests on five oxides.", "r²SCAN can choose the wrong magnetic order, or give one to a crystal that really has none."], "caution": "The crystal's structure or ground state is in some doubt; see the notes after the results.", "structure": {"cell": {"a": 9.32, "b": 7.027, "c": 9.319, "beta": 97.85}, "sites": [["Eu", "2a", 0, 0, 0], ["Eu", "2a", 0.1244, 0, 0.6264], ["Eu", "2a", 0.4985, 0, 0.5019], ["Gd", "2a", 0.6262, 0, 0.1275], ["P", "2a", 0.2513, 0, 0.2512], ["P", "2a", 0.3765, 0, 0.8781], ["P", "2a", 0.7497, 0, 0.7531], ["P", "2a", 0.8749, 0, 0.3767], ["O", "2a", 0.2128, 0, 0.8871], ["O", "2a", 0.2437, 0, 0.416], ["O", "2a", 0.3854, 0, 0.7143], ["O", "2a", 0.4162, 0, 0.2444], ["O", "2a", 0.7112, 0, 0.3854], ["O", "2a", 0.7427, 0, 0.9179], ["O", "2a", 0.8838, 0, 0.2131], ["O", "2a", 0.9143, 0, 0.7453], ["O", "4b", 0.1742, 0.1734, 0.1748], ["O", "4b", 0.173, 0.3271, 0.6758], ["O", "4b", 0.4537, 0.3283, 0.4555], ["O", "4b", 0.4551, 0.172, 0.9565]], "relaxed_in": "r²SCAN", "starting_structure": "a guess, made by putting other elements into another crystal's structure, and relaxing or resizing it with learned potentials"}, "values": {"refractive_index_at_long_wavelengths": 1.78, "electronic_permittivity": 3.17, "refractive_index_at_589_nm": 1.83, "refractive_index_at_589_nm_by_polarisation": {"along b": 1.79, "at 41° from c": 1.8, "at 49° from a": 1.91}, "birefringence_at_long_wavelengths": 0.11, "birefringence_at_589_nm": 0.127, "abbe_number": 15, "onset_of_direct_absorption_at_1_per_μm_eV": 3.28, "onset_above_band_gap_eV": 0.01, "onset_of_direct_absorption_at_10_per_μm_eV": 3.32, "direct_absorption_at_589_nm_per_μm": 0, "efficiency_of_an_ideal_solar_cell_0.5_μm_thick_by_direct_absorption_percent": 2.4}, "ground_state": {"method": "r²SCAN", "program": "dft", "energy_above_hull_meV_per_atom": 3, "magnetic_order": "ferromagnetic", "kind_of_order_is_decided_in_this_method": false}, "notes_on_the_results": {"notes": ["Every transition is moved up by 2.67 eV, which makes the least direct gap 3.28 eV, as in HSE06. That is also its band gap, to within 0.02 eV. The calculated cell is nearly 2 copies of a smaller one, whose bands it folds together, so the least direct gap here may be an indirect gap of that smaller cell.", "The transition across r²SCAN's least direct gap, at a point near k = (0.89, 0, −0.29) in this cell's folded zone, is forbidden or nearly so: its Kane energy 2|p|²/m is under 0.01 eV. No transition at that point up to 3.0 eV higher has a mean Kane energy of 1 eV. But absorption is strong just above that gap, so the transition across the least direct gap doesn't describe the edge.", "The polarisations' onsets lie close together: their spread, from where one reaches 1 per μm to where all do, is 0.01 eV.", "Up to 10 eV, the mean ε₂, smoothed by 0.1 eV, has a peak of 2.4 at 3.5 eV.", "The shift exceeds the gap that it corrects, so the strength of the absorption near the edge is uncertain. Where that absorption is strong, the index is uncertain too, even at long wavelengths. In a magnet one shift for all transitions is crude, and those within an ion's own shell, which colour many such crystals, are missing. Local fields, which are strong in a molecule or a molecular ion, would lower the index most along its bonds, and can halve the birefringence. r²SCAN misplaces the f levels of Eu and Gd, so the transitions from or to them are unreliable.", "The remaining notes are on the crystal's structure and ground state.", "Its Eu has a moment of about 6 μB, which marks it as trivalent, or nearly so. The real trivalent ion has no moment in its ground state, since its orbital moment, which is left out here, cancels its spin. r²SCAN also puts its one empty majority-spin 4f level at or just above the Fermi level, which closes any real gap or makes it far too narrow.", "The magnetic order is undecided, since the lowest states are too close to rank with confidence."]}, "run_times": {"this_property": ["HSE06 single point with band energies (24 atoms, 30 k-points, bands at 7 k-points, spin-polarised): 1.7 min on 16 vCPUs (Intel Xeon).", "r²SCAN single point with independent-particle optics (24 atoms, 128 k-points, 32-point k-mesh for the optics, 221 bands, k·p interpolation between the k-points, spin-polarised): 1.8 min on 16 vCPUs (Intel Xeon).", "r²SCAN single point with independent-particle optics (24 atoms, 128 k-points, 1 k-point for the optics, 79 empty bands, spin-polarised): 7.8 min on 16 vCPUs (Intel Xeon).", "Together these used 3.0 vCPU-hours."]}}